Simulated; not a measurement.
{"material": "amorphous Y₀.₆Dy₀.₄O₁.₅ on 4H-SiC", "family": "amorphous insulators on GaN and silicon carbide", "design": {"channel": "4H-SiC", "host": "Y", "guest": "Dy", "share": 0.4, "nitrogen": 0}, "what": "one cell of amorphous Y₀.₆Dy₀.₄O₁.₅", "formula": "Dy16Y24O60", "method": "Quenched from the melt with the learned potential PET-MAD, which also gave the vibrations, and relaxed with its cell in r²SCAN (our DFT code). The gap with vibrations is from one snapshot, so its difference from the gap at rest is noisy. A gap is at Γ. It passes over one filled level for every 20 anions, and up to as many empty ones that are spread over fewer than ten atoms. The optical permittivity is from r²SCAN in VASP.", "check_against_measurements": {"summary": "Barriers for holes were compared with 18 photoemission values from three groups, mostly of simple oxides on GaN. A change of insulator within one group's values was 0.63 eV off, against 1.03 eV for predicting no change, but among the metal oxides alone it was hardly better than predicting no change. Barriers for electrons failed the same check (1.6 eV off, no better than no change), and oxynitrides, the interface's own dipole and the other properties are unchecked.", "properties": {"barrier for holes": {"bar": "missed, with an error in a change of 0.63 eV, where 0.5 was allowed and predicting no change gives 1.03", "least_change_taken_as_resolved": "0.65 eV"}}, "failed": {"barrier for electrons": "an error in a change of 1.63 eV, against a bar of 0.50 and 1.60 for predicting no change"}}, "known_limit": "Against 12 measured cases on GaN and SiC, ten of this method's conduction edges were within about 0.8 eV, as often high as low. MgO's was about 3 eV too low, and that of an oxide of Al and Ti 1.5 eV too high. So a change in the barrier for electrons between insulators was no better than predicting none. Where our DFT code holds a lanthanide's 4f shell in the core, it uses pslibrary's PAW files with an added f projector. That projector was set by agreement with VASP, so a repeat in VASP isn't wholly independent.", "caveats": ["The learned potential treated Dy as Y. DFT has Dy with its 4f shell in the core, so the edges leave out any 4f levels.", "By our own rule, a cell is partly crystallised if its cations' strongest Bragg peak is over half a perfect crystal's. Glassy ones have 0.15 to 0.4 of it, and some lie between.", "The hybrid's gaps of these glasses can miss those of real films by about 2 eV either way. Silica's is 9.9 eV against a measured 8.9 (Afanas'ev and Stesmans, 2000), and MgO's barriers on GaN are 2.3 eV for holes and 0.1 for electrons, against a measured 1.2 and 2.8 (Supardan and colleagues, 2019)."], "quench_ps": 14.1, "partly_crystallised": false, "density_g_cm3": 6.233, "optical_permittivity_zz": 3.739, "gap_ev": {"r2scan": 4.033, "hse06": 5.004, "dielectric_dependent_pbe0": 5.892, "dielectric_dependent_pbe0_with_vibrations": 5.59}, "cations": {"Dy": {"anions_around": 6.188, "median_bond_angstrom": 2.277}, "Y": {"anions_around": 6.0, "median_bond_angstrom": 2.278}}, "largest_force_left_ev_angstrom": 0.026, "structure_from_learned_potential": {"lattice_angstrom": [[11.545, 0.0, 0.0], [0.0, 11.545, 0.0], [0.0, 0.0, 11.545]], "sites_fractional": [["O", 0.0367, 0.4095, 0.6884], ["Dy", 0.8494, 0.0123, 0.6347], ["Y", 0.0692, 0.8071, 0.7002], ["O", 0.2106, 0.799, 0.5803], ["Dy", 0.2283, 0.4002, 0.7297], ["O", 0.5129, 0.6396, 0.7791], ["Y", 0.6042, 0.803, 0.7072], ["Dy", 0.3422, 0.0479, 0.1977], ["O", 0.1729, 0.2015, 0.7578], ["Y", 0.9963, 0.5463, 0.8231], ["Y", 0.3412, 0.7164, 0.6911], ["O", 0.3307, 0.5403, 0.6312], ["O", 0.2641, 0.9116, 0.3259], ["O", 0.2224, 0.1849, 0.2535], ["O", 0.9583, 0.0966, 0.5021], ["Y", 0.3474, 0.7629, 0.2312], ["O", 0.3976, 0.8981, 0.0991], ["O", 0.9547, 0.8622, 0.5482], ["Y", 0.5775, 0.8243, 0.0735], ["O", 0.666, 0.2908, 0.3824], ["O", 0.3933, 0.3853, 0.2934], ["Dy", 0.8347, 0.1792, 0.3837], ["O", 0.7072, 0.0677, 0.2551], ["O", 0.4252, 0.1105, 0.5603], ["O", 0.4002, 0.44, 0.0316], ["O", 0.1827, 0.9906, 0.9877], ["O", 0.6482, 0.5906, 0.5582], ["O", 0.2148, 0.6782, 0.1151], ["O", 0.4627, 0.8044, 0.5679], ["Y", 0.5883, 0.2192, 0.5534], ["Y", 0.8158, 0.6572, 0.2081], ["Y", 0.6822, 0.5871, 0.8864], ["O", 0.4129, 0.6254, 0.345], ["O", 0.9081, 0.1758, 0.7319], ["O", 0.8785, 0.5939, 0.4263], ["O", 0.2642, 0.7556, 0.8614], ["Y", 0.6227, 0.0503, 0.8788], ["O", 0.179, 0.5134, 0.8696], ["Dy", 0.3008, 0.3297, 0.146], ["Y", 0.5139, 0.5144, 0.1965], ["O", 0.7154, 0.0839, 0.5066], ["O", 0.1263, 0.3941, 0.144], ["O", 0.5547, 0.8269, 0.2768], ["Y", 0.0636, 0.9723, 0.4083], ["Dy", 0.8358, 0.0689, 0.1066], ["O", 0.191, 0.0844, 0.4996], ["Y", 0.0474, 0.0915, 0.8835], ["Y", 0.832, 0.7103, 0.5658], ["Dy", 0.041, 0.2312, 0.1905], ["O", 0.6942, 0.3687, 0.6161], ["Y", 0.7418, 0.4535, 0.4469], ["Y", 0.3465, 0.9274, 0.9089], ["O", 0.6608, 0.5766, 0.3042], ["Dy", 0.5677, 0.7001, 0.4288], ["O", 0.9739, 0.9483, 0.7759], ["O", 0.6278, 0.3846, 0.1135], ["Y", 0.5217, 0.4657, 0.6762], ["Y", 0.5095, 0.3015, 0.9438], ["O", 0.4404, 0.105, 0.8963], ["O", 0.7098, 0.2044, 0.9731], ["O", 0.7643, 0.705, 0.7643], ["O", 0.3983, 0.3356, 0.7842], ["Y", 0.8374, 0.8469, 0.8972], ["Dy", 0.7652, 0.2999, 0.7772], ["O", 0.7277, 0.6997, 0.0375], ["O", 0.4645, 0.6647, 0.0919], ["Dy", 0.3199, 0.2179, 0.4349], ["O", 0.3209, 0.9588, 0.7232], ["Y", 0.3195, 0.4904, 0.4436], ["Dy", 0.0508, 0.2269, 0.6019], ["Y", 0.3244, 0.9421, 0.5294], ["Dy", 0.3168, 0.604, 0.9699], ["Dy", 0.8124, 0.3632, 0.0625], ["Dy", 0.0271, 0.4956, 0.511], ["O", 0.5321, 0.8658, 0.8819], ["O", 0.7123, 0.9508, 0.0198], ["O", 0.8975, 0.5062, 0.1585], ["O", 0.9711, 0.1996, 0.0198], ["Dy", 0.5928, 0.2214, 0.2234], ["O", 0.4472, 0.3537, 0.5267], ["O", 0.8391, 0.4583, 0.89], ["Y", 0.3583, 0.1476, 0.7353], ["O", 0.1956, 0.3466, 0.5212], ["O", 0.985, 0.7393, 0.1836], ["O", 0.9918, 0.6379, 0.6529], ["O", 0.6156, 0.1832, 0.7416], ["Dy", 0.0846, 0.8224, 0.0381], ["O", 0.4376, 0.1993, 0.1103], ["O", 0.4702, 0.0993, 0.3318], ["O", 0.9733, 0.0628, 0.2676], ["O", 0.15, 0.5503, 0.3771], ["Y", 0.0796, 0.5667, 0.2051], ["O", 0.0007, 0.7314, 0.8919], ["O", 0.9483, 0.9514, 0.0102], ["Y", 0.6159, 0.9737, 0.3853], ["O", 0.8476, 0.2532, 0.2076], ["O", 0.693, 0.8323, 0.5101], ["O", 0.6144, 0.4208, 0.8411], ["O", 0.9191, 0.3426, 0.4638], ["O", 0.7268, 0.9404, 0.7625]]}, "structure_after_r2scan": {"lattice_angstrom": [[11.512, -0.134, -0.096], [-0.134, 11.79, 0.102], [-0.096, 0.102, 11.18]], "sites_fractional": [["O", 0.0306, 0.4128, 0.695], ["Dy", 0.8568, 0.0108, 0.6384], ["Y", 0.0959, 0.8189, 0.7137], ["O", 0.2188, 0.7884, 0.5718], ["Dy", 0.2265, 0.3969, 0.7366], ["O", 0.52, 0.6368, 0.7766], ["Y", 0.611, 0.8044, 0.705], ["Dy", 0.3246, 0.0472, 0.1732], ["O", 0.1645, 0.2097, 0.7671], ["Y", 0.0043, 0.555, 0.8302], ["Y", 0.3499, 0.7006, 0.6751], ["O", 0.3356, 0.5268, 0.6305], ["O", 0.2562, 0.9136, 0.3164], ["O", 0.2188, 0.1862, 0.2442], ["O", 0.9603, 0.1013, 0.5025], ["Y", 0.3504, 0.7651, 0.236], ["O", 0.4, 0.8951, 0.0947], ["O", 0.9658, 0.8704, 0.548], ["Y", 0.5768, 0.8216, 0.0721], ["O", 0.6624, 0.2862, 0.3801], ["O", 0.3846, 0.3816, 0.2851], ["Dy", 0.8286, 0.1799, 0.3869], ["O", 0.7045, 0.0678, 0.262], ["O", 0.4326, 0.0974, 0.5637], ["O", 0.4023, 0.4472, 0.0243], ["O", 0.1944, 0.9955, 0.0069], ["O", 0.6393, 0.5772, 0.5563], ["O", 0.2149, 0.6824, 0.1148], ["O", 0.4664, 0.8129, 0.5631], ["Y", 0.591, 0.2151, 0.5611], ["Y", 0.8162, 0.6591, 0.2123], ["Y", 0.6876, 0.5866, 0.8826], ["O", 0.4129, 0.6207, 0.349], ["O", 0.9102, 0.1716, 0.737], ["O", 0.8775, 0.5946, 0.4303], ["O", 0.2681, 0.7521, 0.8402], ["Y", 0.6212, 0.0479, 0.8796], ["O", 0.1826, 0.5119, 0.8757], ["Dy", 0.2942, 0.3315, 0.1284], ["Y", 0.5086, 0.5113, 0.1937], ["O", 0.7122, 0.0805, 0.5153], ["O", 0.122, 0.3993, 0.1433], ["O", 0.5549, 0.8277, 0.2778], ["Y", 0.0607, 0.9797, 0.4053], ["Dy", 0.8305, 0.0728, 0.1089], ["O", 0.1971, 0.0868, 0.4957], ["Y", 0.0469, 0.0914, 0.8865], ["Y", 0.8501, 0.7193, 0.5682], ["Dy", 0.0372, 0.2372, 0.1919], ["O", 0.7004, 0.3668, 0.6126], ["Y", 0.7398, 0.4516, 0.4413], ["Y", 0.343, 0.9231, 0.8999], ["O", 0.66, 0.5788, 0.3006], ["Dy", 0.5733, 0.6966, 0.4266], ["O", 0.9793, 0.9457, 0.7816], ["O", 0.6249, 0.3884, 0.115], ["Y", 0.5246, 0.4594, 0.6722], ["Y", 0.5134, 0.2966, 0.937], ["O", 0.4358, 0.0927, 0.8795], ["O", 0.688, 0.1919, 0.0119], ["O", 0.7727, 0.7091, 0.7615], ["O", 0.397, 0.3251, 0.7811], ["Y", 0.8421, 0.8464, 0.9038], ["Dy", 0.7834, 0.31, 0.7715], ["O", 0.7292, 0.7021, 0.0341], ["O", 0.463, 0.6667, 0.0955], ["Dy", 0.3273, 0.2107, 0.4227], ["O", 0.2639, 0.9683, 0.7228], ["Y", 0.3166, 0.4779, 0.4397], ["Dy", 0.0468, 0.2354, 0.6004], ["Y", 0.3177, 0.9399, 0.5254], ["Dy", 0.3186, 0.6117, 0.9689], ["Dy", 0.8049, 0.3699, 0.0676], ["Dy", 0.0248, 0.5007, 0.5154], ["O", 0.5255, 0.8671, 0.8728], ["O", 0.7141, 0.9454, 0.021], ["O", 0.8928, 0.5115, 0.1607], ["O", 0.9665, 0.1998, 0.0174], ["Dy", 0.5906, 0.2138, 0.2111], ["O", 0.4484, 0.3408, 0.5242], ["O", 0.8448, 0.4636, 0.8902], ["Y", 0.3382, 0.1461, 0.726], ["O", 0.1974, 0.3412, 0.5262], ["O", 0.9868, 0.7405, 0.1987], ["O", 0.0084, 0.6465, 0.6574], ["O", 0.6328, 0.1931, 0.7568], ["Dy", 0.0838, 0.8313, 0.0594], ["O", 0.4264, 0.2023, 0.0963], ["O", 0.4618, 0.0965, 0.3209], ["O", 0.9654, 0.0684, 0.2661], ["O", 0.1491, 0.5453, 0.3786], ["Y", 0.0789, 0.5673, 0.203], ["O", 0.0104, 0.737, 0.9074], ["O", 0.9508, 0.9556, 0.0194], ["Y", 0.605, 0.9748, 0.3916], ["O", 0.8483, 0.2594, 0.211], ["O", 0.7003, 0.8268, 0.5114], ["O", 0.6237, 0.4185, 0.8403], ["O", 0.9188, 0.3442, 0.4677], ["O", 0.7292, 0.9411, 0.7668]]}, "run_times": ["r²SCAN and HSE06 on the channel's crystal in our DFT code (8 atoms): 8 s on 16 vCPUs (Intel Xeon).", "melt, quench and vibrations of the glass with PET-MAD, 6 runs (100 atoms): 1,323 to 1,391 s each on 4 vCPUs (AMD EPYC, Intel Xeon).", "r²SCAN relaxation of the glass in our DFT code, 6 runs (100 atoms): 88 to 778 s each on 16 vCPUs (AMD EPYC, Intel Xeon).", "levels of the glass in our DFT code, once with HSE06 and twice with dielectric-dependent PBE0, 6 runs (100 atoms): 237 to 447 s each on 16 vCPUs (AMD EPYC, Intel Xeon).", "melt and quench of the insulator on the channel with PET-MAD, 10 runs (275 atoms): 742 to 2,177 s each on 16 vCPUs (AMD EPYC, Intel Xeon).", "r²SCAN relaxation of the stack in our DFT code, 10 runs (371 atoms): 262 to 1,004 s each on 16 vCPUs (AMD EPYC, Intel Xeon)."]}